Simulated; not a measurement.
{"material": "amorphous CaSnO₃ on 4H-SiC", "family": "amorphous insulators on GaN and silicon carbide", "design": {"channel": "4H-SiC", "host": "Sn", "guest": "Ca", "share": 0.5, "nitrogen": 0}, "what": "one cell of amorphous CaSnO₃", "formula": "Ca22Sn22O66", "method": "Quenched from the melt with the learned potential PET-MAD, which also gave the vibrations, and relaxed with its cell in r²SCAN (our DFT code). The gap with vibrations is from one snapshot, so its difference from the gap at rest is noisy. A gap is at Γ. It passes over one filled level for every 20 anions, and up to as many empty ones that are spread over fewer than ten atoms. The optical permittivity is from r²SCAN in VASP.", "check_against_measurements": {"summary": "Barriers for holes were compared with 18 photoemission values from three groups, mostly of simple oxides on GaN. A change of insulator within one group's values was 0.63 eV off, against 1.03 eV for predicting no change, but among the metal oxides alone it was hardly better than predicting no change. Barriers for electrons failed the same check (1.6 eV off, no better than no change), and oxynitrides, the interface's own dipole and the other properties are unchecked.", "properties": {"barrier for holes": {"bar": "missed, with an error in a change of 0.63 eV, where 0.5 was allowed and predicting no change gives 1.03", "least_change_taken_as_resolved": "0.65 eV"}}, "failed": {"barrier for electrons": "an error in a change of 1.63 eV, against a bar of 0.50 and 1.60 for predicting no change"}}, "known_limit": "Against 12 measured cases on GaN and SiC, ten of this method's conduction edges were within about 0.8 eV, as often high as low. MgO's was about 3 eV too low, and that of an oxide of Al and Ti 1.5 eV too high. So a change in the barrier for electrons between insulators was no better than predicting none.", "caveats": ["By our own rule, a cell is partly crystallised if its cations' strongest Bragg peak is over half a perfect crystal's. Glassy ones have 0.15 to 0.4 of it, and some lie between.", "The hybrid's gaps of these glasses can miss those of real films by about 2 eV either way. Silica's is 9.9 eV against a measured 8.9 (Afanas'ev and Stesmans, 2000), and MgO's barriers on GaN are 2.3 eV for holes and 0.1 for electrons, against a measured 1.2 and 2.8 (Supardan and colleagues, 2019)."], "quench_ps": 13.8, "partly_crystallised": false, "density_g_cm3": 4.764, "optical_permittivity_zz": 3.529, "gap_ev": {"r2scan": 2.477, "hse06": 3.505, "dielectric_dependent_pbe0": 4.553, "dielectric_dependent_pbe0_with_vibrations": 4.364}, "cations": {"Ca": {"anions_around": 5.864, "median_bond_angstrom": 2.388}, "Sn": {"anions_around": 5.409, "median_bond_angstrom": 2.048}}, "largest_force_left_ev_angstrom": 0.027, "structure_from_learned_potential": {"lattice_angstrom": [[11.735, 0.0, 0.0], [0.0, 11.735, 0.0], [0.0, 0.0, 11.735]], "sites_fractional": [["O", 0.5077, 0.3067, 0.9737], ["O", 0.4451, 0.5524, 0.8715], ["O", 0.4718, 0.1567, 0.1537], ["Sn", 0.5406, 0.0756, 0.5291], ["O", 0.9752, 0.2565, 0.5642], ["Ca", 0.5381, 0.6616, 0.1459], ["O", 0.998, 0.6438, 0.4074], ["O", 0.5015, 0.6554, 0.3587], ["O", 0.2293, 0.5056, 0.4215], ["Sn", 0.0451, 0.5977, 0.0601], ["O", 0.8675, 0.8732, 0.6637], ["Ca", 0.148, 0.4808, 0.6077], ["O", 0.4194, 0.7931, 0.0507], ["O", 0.8794, 0.8918, 0.1811], ["Ca", 0.6266, 0.2231, 0.2664], ["O", 0.2344, 0.4978, 0.8233], ["Ca", 0.6062, 0.447, 0.9022], ["Sn", 0.8553, 0.1861, 0.9634], ["Ca", 0.3173, 0.3159, 0.4217], ["Ca", 0.2435, 0.9122, 0.4652], ["Ca", 0.9672, 0.7307, 0.5669], ["O", 0.3497, 0.8211, 0.7895], ["O", 0.0782, 0.9064, 0.8501], ["Ca", 0.8821, 0.7277, 0.2765], ["O", 0.314, 0.3549, 0.6212], ["O", 0.2361, 0.2403, 0.2335], ["O", 0.2296, 0.151, 0.4862], ["O", 0.0822, 0.0406, 0.3162], ["O", 0.629, 0.8264, 0.2191], ["O", 0.2647, 0.2346, 0.8494], ["O", 0.3367, 0.5955, 0.6263], ["Ca", 0.6482, 0.6123, 0.6728], ["O", 0.7152, 0.6397, 0.3276], ["O", 0.7448, 0.8113, 0.9751], ["O", 0.7572, 0.5762, 0.8248], ["O", 0.5203, 0.2047, 0.6513], ["Sn", 0.6305, 0.7879, 0.3942], ["Sn", 0.0669, 0.1465, 0.4536], ["Sn", 0.5673, 0.3488, 0.5601], ["O", 0.8788, 0.5946, 0.1216], ["Sn", 0.8412, 0.2771, 0.4524], ["O", 0.6653, 0.497, 0.5261], ["O", 0.7538, 0.3671, 0.342], ["O", 0.2593, 0.7168, 0.3396], ["O", 0.192, 0.6693, 0.988], ["Sn", 0.8118, 0.9772, 0.5278], ["O", 0.2441, 0.3976, 0.0329], ["Ca", 0.196, 0.063, 0.904], ["Sn", 0.7312, 0.927, 0.105], ["O", 0.9594, 0.6858, 0.9337], ["O", 0.547, 0.436, 0.7098], ["O", 0.4095, 0.9962, 0.6046], ["O", 0.8587, 0.0182, 0.9953], ["Sn", 0.3606, 0.6243, 0.456], ["Ca", 0.2586, 0.8, 0.1542], ["O", 0.7948, 0.113, 0.4162], ["Sn", 0.155, 0.3512, 0.8938], ["Ca", 0.0661, 0.3204, 0.1566], ["Ca", 0.4031, 0.3483, 0.1344], ["O", 0.367, 0.7852, 0.5199], ["O", 0.9799, 0.2496, 0.3425], ["O", 0.8856, 0.0798, 0.7476], ["Sn", 0.2202, 0.0735, 0.2204], ["Sn", 0.9869, 0.2178, 0.7403], ["O", 0.0266, 0.4479, 0.9718], ["Sn", 0.5266, 0.1402, 0.9906], ["O", 0.1703, 0.9879, 0.0829], ["O", 0.6668, 0.5593, 0.0444], ["O", 0.385, 0.5532, 0.1321], ["Sn", 0.3791, 0.4687, 0.7307], ["Ca", 0.503, 0.9771, 0.2222], ["O", 0.847, 0.2968, 0.8249], ["O", 0.0916, 0.4968, 0.1984], ["Ca", 0.3126, 0.1699, 0.6785], ["O", 0.5775, 0.4184, 0.2257], ["O", 0.3202, 0.9549, 0.2808], ["O", 0.1204, 0.846, 0.6127], ["Ca", 0.0022, 0.8789, 0.0269], ["Ca", 0.9374, 0.5033, 0.8025], ["Sn", 0.4599, 0.8807, 0.9147], ["Ca", 0.7531, 0.9346, 0.8198], ["Ca", 0.7027, 0.19, 0.7334], ["Ca", 0.7744, 0.4386, 0.1615], ["O", 0.5947, 0.7622, 0.5661], ["O", 0.0385, 0.6094, 0.685], ["O", 0.8669, 0.2636, 0.1131], ["Sn", 0.4574, 0.8356, 0.6527], ["Ca", 0.1654, 0.7324, 0.7807], ["O", 0.7952, 0.8395, 0.4311], ["O", 0.0354, 0.2025, 0.9239], ["Sn", 0.023, 0.9583, 0.6979], ["O", 0.6846, 0.1495, 0.916], ["O", 0.6998, 0.0685, 0.1918], ["O", 0.73, 0.2885, 0.5789], ["O", 0.5202, 0.2172, 0.4303], ["Ca", 0.889, 0.0819, 0.2401], ["Sn", 0.1301, 0.6097, 0.3158], ["O", 0.0671, 0.3655, 0.7432], ["O", 0.075, 0.7249, 0.1802], ["O", 0.4053, 0.0453, 0.9046], ["Sn", 0.3137, 0.5512, 0.9828], ["O", 0.5795, 0.9683, 0.0187], ["O", 0.4636, 0.4456, 0.4496], ["Sn", 0.7929, 0.6507, 0.9762], ["Sn", 0.6131, 0.5082, 0.3657], ["O", 0.5729, 0.853, 0.7858], ["O", 0.6787, 0.0264, 0.6224], ["O", 0.5658, 0.9554, 0.4086], ["O", 0.1172, 0.105, 0.7075], ["O", 0.9808, 0.0163, 0.5277]]}, "structure_after_r2scan": {"lattice_angstrom": [[11.725, -0.398, 0.1], [-0.398, 11.452, -0.011], [0.1, -0.011, 11.825]], "sites_fractional": [["O", 0.4861, 0.2863, 0.0006], ["O", 0.4536, 0.5143, 0.9288], ["O", 0.4447, 0.1059, 0.1643], ["Sn", 0.5359, 0.0468, 0.5459], ["O", 0.9768, 0.258, 0.5604], ["Ca", 0.5478, 0.668, 0.1402], ["O", 0.9637, 0.6431, 0.4001], ["O", 0.4667, 0.7476, 0.3239], ["O", 0.208, 0.5077, 0.4168], ["Sn", 0.0355, 0.6033, 0.0608], ["O", 0.87, 0.8641, 0.6574], ["Ca", 0.1908, 0.5244, 0.6204], ["O", 0.4222, 0.8036, 0.0533], ["O", 0.8788, 0.917, 0.1686], ["Ca", 0.5961, 0.1732, 0.2928], ["O", 0.2488, 0.5262, 0.827], ["Ca", 0.6194, 0.4091, 0.9254], ["Sn", 0.8671, 0.198, 0.9605], ["Ca", 0.3228, 0.3321, 0.4172], ["Ca", 0.2521, 0.8793, 0.4734], ["Ca", 0.968, 0.7274, 0.5648], ["O", 0.3338, 0.8065, 0.7968], ["O", 0.0793, 0.9224, 0.8492], ["Ca", 0.8632, 0.7413, 0.2665], ["O", 0.3777, 0.367, 0.6096], ["O", 0.2716, 0.2597, 0.2401], ["O", 0.2227, 0.176, 0.4876], ["O", 0.0891, 0.0968, 0.2756], ["O", 0.6478, 0.835, 0.2085], ["O", 0.2932, 0.2927, 0.8211], ["O", 0.4487, 0.5988, 0.7004], ["Ca", 0.6348, 0.5991, 0.6791], ["O", 0.6769, 0.6387, 0.3213], ["O", 0.7354, 0.7984, 0.976], ["O", 0.7596, 0.5677, 0.8272], ["O", 0.5166, 0.1635, 0.675], ["Sn", 0.6224, 0.7965, 0.3908], ["Sn", 0.0671, 0.1593, 0.4353], ["Sn", 0.5515, 0.3228, 0.5924], ["O", 0.8717, 0.5906, 0.1222], ["Sn", 0.8398, 0.2852, 0.4624], ["O", 0.6127, 0.4767, 0.5285], ["O", 0.7736, 0.3969, 0.3603], ["O", 0.2304, 0.7245, 0.3306], ["O", 0.1906, 0.68, 0.0005], ["Sn", 0.8189, 0.9804, 0.5307], ["O", 0.2339, 0.4031, 0.0363], ["Ca", 0.2114, 0.0777, 0.902], ["Sn", 0.7326, 0.9372, 0.0867], ["O", 0.9593, 0.7008, 0.9389], ["O", 0.5636, 0.3981, 0.7473], ["O", 0.4037, 0.9386, 0.5903], ["O", 0.8503, 0.0228, 0.9629], ["Sn", 0.3537, 0.6274, 0.3904], ["Ca", 0.2419, 0.8096, 0.1526], ["O", 0.791, 0.1168, 0.4188], ["Sn", 0.1548, 0.3728, 0.8886], ["Ca", 0.0914, 0.3102, 0.172], ["Ca", 0.4111, 0.3736, 0.1451], ["O", 0.3188, 0.7004, 0.5433], ["O", 0.9724, 0.2697, 0.3457], ["O", 0.893, 0.0778, 0.7211], ["Sn", 0.2563, 0.0881, 0.212], ["Sn", 0.0015, 0.2232, 0.7275], ["O", 0.0231, 0.4653, 0.9528], ["Sn", 0.536, 0.1305, 0.0114], ["O", 0.1895, 0.0009, 0.0776], ["O", 0.6677, 0.5401, 0.0581], ["O", 0.3702, 0.575, 0.1559], ["Sn", 0.3984, 0.445, 0.7758], ["Ca", 0.4786, 0.9243, 0.2228], ["O", 0.8678, 0.2941, 0.8135], ["O", 0.076, 0.4966, 0.1931], ["Ca", 0.3107, 0.1774, 0.6601], ["O", 0.5906, 0.3655, 0.2362], ["O", 0.3003, 0.9522, 0.2959], ["O", 0.1204, 0.8499, 0.6153], ["Ca", 0.0037, 0.8971, 0.0248], ["Ca", 0.9339, 0.4971, 0.7875], ["Sn", 0.4541, 0.879, 0.9036], ["Ca", 0.744, 0.9047, 0.8073], ["Ca", 0.7088, 0.1807, 0.744], ["Ca", 0.7855, 0.4137, 0.1674], ["O", 0.5784, 0.7498, 0.5515], ["O", 0.0454, 0.6144, 0.6822], ["O", 0.8991, 0.2612, 0.1117], ["Sn", 0.4373, 0.7701, 0.6584], ["Ca", 0.1443, 0.74, 0.8054], ["O", 0.7885, 0.8457, 0.4256], ["O", 0.0533, 0.2128, 0.9129], ["Sn", 0.0267, 0.9623, 0.6942], ["O", 0.6926, 0.2136, 0.9387], ["O", 0.6919, 0.0898, 0.1573], ["O", 0.7256, 0.2872, 0.5891], ["O", 0.5049, 0.2084, 0.4602], ["Ca", 0.884, 0.1009, 0.2398], ["Sn", 0.099, 0.6064, 0.3182], ["O", 0.0884, 0.3778, 0.73], ["O", 0.0571, 0.7327, 0.1825], ["O", 0.4066, 0.0445, 0.9104], ["Sn", 0.312, 0.5672, 0.0], ["O", 0.6018, 0.9731, 0.9739], ["O", 0.4437, 0.4889, 0.3649], ["Sn", 0.7911, 0.6409, 0.978], ["Sn", 0.6185, 0.4786, 0.3631], ["O", 0.5607, 0.8264, 0.7794], ["O", 0.6817, 0.0113, 0.6262], ["O", 0.5717, 0.9728, 0.3964], ["O", 0.1297, 0.113, 0.7086], ["O", 0.9903, 0.0136, 0.5082]]}, "run_times": ["r²SCAN and HSE06 on the channel's crystal in our DFT code (8 atoms): 8 s on 16 vCPUs (Intel Xeon).", "melt, quench and vibrations of the glass with PET-MAD, 6 runs (110 atoms): 1,600 to 2,189 s each on 4 vCPUs (AMD EPYC).", "r²SCAN relaxation of the glass in our DFT code, 6 runs (110 atoms): 118 to 710 s each on 16 vCPUs (AMD EPYC, Intel Xeon).", "levels of the glass in our DFT code, once with HSE06 and twice with dielectric-dependent PBE0, 6 runs (110 atoms): 323 to 599 s each on 16 vCPUs (AMD EPYC).", "melt and quench of the insulator on the channel with PET-MAD, 10 runs (285 atoms): 646 to 2,252 s each on 16 vCPUs (AMD EPYC, Intel Xeon).", "r²SCAN relaxation of the stack in our DFT code, 10 runs (381 atoms): 249 to 651 s each on 16 vCPUs (AMD EPYC, Intel Xeon)."]}